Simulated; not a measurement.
{"formula": "GaHTe", "space_group": "Cm", "property": "refractive index and optical absorption", "method": {"name": "r²SCAN+rVV10 by independent particles, moved to HSE06's gap, without excitons, local fields, phonons or spin–orbit coupling", "program": "dft", "known_error": "In our tests on 54 crystals with direct gaps over 1.2 eV, it missed the refractive index measured below the gap by 3% on average, while Abbe numbers were about a quarter too high, and absorption near the edge was often only half the measured."}, "notes": ["Local fields would lower the index and the absorption most for light polarised perpendicular to its layers. In our tests on four layered semiconductors, that index less the one within the layers was 0.2 to 0.6 too high, so a large birefringence may be half the real one, and a small one many times too small or of the wrong sign. If p, d or f levels of Te form a band edge, spin–orbit coupling mixes them, which can brighten a weak or forbidden transition, though not one that parity forbids, and can shrink the spread between polarisations.", "The onsets share the error of HSE06's gap. In our tests on 150 semiconductors to which it gave 1 to 4 eV, HSE06 missed the measured gap by 0.3 eV on average, and was up to about 1 eV too narrow in ionic ones.", "The remaining notes are on the crystal's structure and ground state.", "The gap in r²SCAN+rVV10 is typically 20 to 30% too narrow, by our tests.", "With spin–orbit coupling a gap in r²SCAN+rVV10 is usually too narrow, so it needn't be nearer the real one than the gap without."], "caution": "Some of these results are doubtful; see the notes after them.", "values": {"refractive_index_at_long_wavelengths": 2.61, "electronic_permittivity": 6.81, "refractive_index_at_589_nm": 2.89, "refractive_index_at_589_nm_by_polarisation": {"along c": 2.67, "nearly perpendicular to the ac plane": 2.98, "nearly perpendicular to the bc plane": 2.99}, "birefringence_at_long_wavelengths": 0.257, "birefringence_at_589_nm": 0.317, "abbe_number": null, "onset_of_direct_absorption_at_1_per_μm_eV": 2.88, "onset_above_band_gap_eV": 0.88, "onset_of_direct_absorption_at_10_per_μm_eV": 3.17, "direct_absorption_at_589_nm_per_μm": 0, "efficiency_of_an_ideal_solar_cell_0.5_μm_thick_by_direct_absorption_percent": 5.5}, "structure": {"cell": {"a": 7.041, "b": 4.064, "c": 10.735, "beta": 90.3}, "sites": [["Ga", "2a", 0, 0, 0], ["Ga", "2a", 0.0017, 0, 0.226], ["H", "2a", 0.0431, 0, 0.6246], ["H", "2a", 0.9435, 0, 0.6008], ["Te", "2a", 0.6658, 0, 0.8827], ["Te", "2a", 0.6693, 0, 0.3432]], "relaxed_in": "r²SCAN+rVV10", "starting_structure": "a calculated one from the Open Quantum Materials Database"}, "ground_state": {"method": "r²SCAN+rVV10", "program": "dft", "energy_above_hull_meV_per_atom": 20, "magnetic_order": "none"}, "notes_on_the_results": {"notes": ["Every transition is moved up by 0.39 eV, which makes the least direct gap 2.55 eV, as in HSE06. The band gap in HSE06 is 2.00 eV, and without phonons nothing is absorbed between the two.", "The transition across r²SCAN+rVV10's least direct gap, at Γ, is weak: its Kane energy 2|p|²/m is 0.91 eV, as a mean over polarisations. The first transition at that point whose mean Kane energy is 1 eV or more lies 0.36 eV higher.", "Direct absorption that is under 1 per μm, but can still matter in a thick piece, begins at the least direct gap of 2.55 eV.", "Some polarisation reaches 1 per μm at 2.62 eV, and at 2.91 eV all of them do, a spread of 0.29 eV. The first polarisation lies along c and the last along a, 88° apart.", "Up to 10 eV, the mean ε₂, smoothed by 0.1 eV, has peaks of 19 at 4.2 eV, 9.8 at 6.5 eV and 2.4 at 9.1 eV.", "The mean index rises by 0.2805 from 656 to 486 nm, for an Abbe number of 6.7, which doesn't count, since the crystal absorbs at or near those wavelengths.", "Sunlight (AM1.5G) offers 14.5 mA/cm² above the band gap of 2.00 eV, of which a film 500 nm thick on a mirror, with no reflection at its front, absorbs 3.6 by direct transitions. With only the radiative loss of a perfect absorber with that gap, a film's efficiency would be 5.5%. With so indirect a gap a real film also absorbs with a phonon's help, as silicon does, and could be far more efficient.", "Spin–orbit coupling, which is left out, narrows the least direct gap by 0.17 eV, and may move the onsets by as much.", "The remaining notes are on the crystal's structure and ground state.", "The crystal's relaxation began in space group P1 with 6 atoms in the primitive cell, and ended within 0.03 Å of the higher symmetry of space group Cm."]}, "run_times": {"this_property": ["HSE06 single point with band energies (6 atoms, 72 k-points, bands at 6 k-points): 12 s on 16 vCPUs (AMD EPYC).", "r²SCAN+rVV10 single point with independent-particle optics (6 atoms, 140 k-points, 59 bands, k·p interpolation between the k-points): 77 s on 4 vCPUs (Intel Xeon).", "r²SCAN+rVV10 single point with independent-particle optics (6 atoms, 140 k-points, 1 k-point for the optics, 12 empty bands): 49 s on 4 vCPUs (Intel Xeon).", "Together these used 12 vCPU-minutes."]}}